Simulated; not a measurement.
{"formula": "Yb2Ga", "space_group": "Pnma", "property": "electric field gradients and quadrupole couplings", "method": {"name": "r²SCAN", "program": "dft", "known_error": "In our tests on 74 crystals, 83 quadrupole couplings of various elements lay typically 10% from the measured ones, and within 25% four times in five, though small ones can be far off."}, "notes": ["The gradients are for atoms at rest. Vzz is the tensor's principal value of largest size. A coupling is the size of eQVzz/h, for the isotope's tabulated quadrupole moment Q (Stone, IAEA, INDC(NDS)-0833, 2021). A site's number counts its element's sites in the structure's order.", "Spin–orbit coupling is left out, which can move the gradients at and beside Yb. In our tests it moved some heavy elements' by next to nothing, and Bi's in Bi₂Se₃ by over half.", "The remaining notes are on the crystal's structure and ground state.", "r²SCAN binds trivalent Yb too weakly, by about 0.6 eV for each Yb atom beyond its usual error, and divalent YbCl₂ by 0.4, in our tests against measurement. It also puts Yb's filled 4f levels too high, which narrows the gap of a compound of divalent Yb or closes it."], "caution": "Some of these results are doubtful; see the notes after them.", "values": {"sites": {"Yb1": {"Vzz_1e21_V_per_m2": null}, "Yb2": {"Vzz_1e21_V_per_m2": null}, "Ga": {"Vzz_1e21_V_per_m2": 3.8, "asymmetry": 0.69, "Vzz_axis": "along a (towards a neighbouring Yb)", "isotope": "69Ga", "quadrupole_coupling_size_MHz": 15.7, "highest_NQR_line_MHz": 8.46}}}, "structure": {"cell": {"a": 6.876, "b": 4.927, "c": 9.181}, "sites": [["Yb", "4c", 0.026, 0.25, 0.195], ["Yb", "4c", 0.1683, 0.25, 0.5716], ["Ga", "4c", 0.231, 0.25, 0.8935]], "relaxed_in": "r²SCAN", "starting_structure": "a calculated one from the Materials Project"}, "ground_state": {"method": "r²SCAN", "program": "dft", "energy_above_hull_meV_per_atom": 0, "magnetic_order": "none"}, "notes_on_the_results": {"notes": ["In 10²¹ V/m², Vzz comes out as −4.08 (asymmetry 0.72) at Yb1 and +6.57 (asymmetry 0.23) at Yb2. That isn't given as a value, since the f shell may be partly filled, and this calculation can't be relied on for which of its orbitals are filled.", "By Löwdin's projections, Ga's p orbital along the axis of Vzz holds 0.73 electrons, and the two across it 0.82 each on average. These counts move charge from anions to cations, so they compare only between sites with like neighbours, and to about 0.03 electron. In our tests an imbalance of under 0.2 electron followed the gradient poorly.", "The remaining notes are on the crystal's structure and ground state.", "Spin–orbit coupling takes the ground state's density of states at the Fermi level from 1.62 to 3.55 per eV per atom. So large a change may come from a sharp peak, and is then unreliable."]}, "run_times": {"this_property": ["r²SCAN single point with electric field gradients, 2 runs (12 atoms): 28 s (280 k-points) and 52 s (630 k-points) on 16 vCPUs (AMD EPYC).", "r²SCAN single point (12 atoms, 280 k-points): 30 s on 16 vCPUs (AMD EPYC).", "Together these used 29 vCPU-minutes."]}}